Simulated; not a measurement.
{"what": "The least recoil energy that knocks Hf off a surface, as in sputtering and in the ion step of plasma atomic layer etching", "surface": "amorphous HfO₂ with 6.7 OH per nm², then modified (OH replaced by Cl: 8 in the cell, or 6.7 per nm²)", "kick": "It's given to the Hf atom, along the outward normal.", "series": "Other records change the material, its ending, the modifier, its coverage, the kicked atoms or the angle.", "method": "Born–Oppenheimer molecular dynamics in plane-wave PAW DFT, with r²SCAN in VASP, a cutoff of 400 eV and no dipole correction. It has Γ alone, Gaussian smearing of 0.08 eV, whose free energy it follows, and the PAW files Cl, H, Hf_pv and O.", "search": "The kicked atoms are given one common velocity, and the rest start still, at 0 K. Velocity Verlet moves them on VASP's forces, with no thermostat and a time step that keeps each move under about 0.1 Å. As bonds stretch, the electrons are solved again from spin-polarised starts, and a lower state is taken. A trial near the threshold then goes back to about where that state became the lower. The energy that it still gains is added to the outward motion of the kicked atoms and their ligands. A trial ends once the leading atom has turned back, or has come clear, with whatever it carries, by 2.5 Å more than the covalent radii's sum and at least 4 Å, or by 0.8 Å less once it's over the whole slab and pulled by under 0.2 eV/Å. One that does neither in 1.6 ps or 700 steps, or that nears the slab's next image, counts as not leaving. One that is clear counts as leaving if it has energy to spare. That is its kinetic energy along the normal, less the binding that remains and the numerical drift of the total energy, of which a hot molecule, or one with atoms that weren't kicked, is charged only its rise's share. The binding comes from the slab and the fragment calculated apart, each neutral and as it stands. Kicks are tried until one that takes it off and one that doesn't lie within 6%. That assumes that a stronger kick never does less, which can fail where the atom runs into others or can take them with it. Where that seemed likely, a weaker kick was tried too.", "limits": "This is one site and one direction, and counts only the first flight. What leaves is taken to be neutral, and the electrons stay in their lowest state that was found. Their total spin is free to change, which a real flight may be too quick for, and would then cost more. There are no vibrations, which would spread the threshold, and no spin–orbit coupling, which would lower it for a heavy open-shell atom. It isn't the ion energy at which sputtering begins, since an ion passes on only part of its energy, and that has to be turned outwards.", "check_against_measurements": "Three thresholds in r²SCAN were checked against electron-beam damage. A threshold's largest part is the energy to free an atom, which was checked by 24 elements' cohesive energies, without zero-point or spin–orbit terms. In r²SCAN those are a mean of 0.36 eV (6%) off, and the differences between elements 0.51 eV (25%), of which 94% have the right sign. The three thresholds meet the marks that were set beforehand, and those differences miss theirs, of 20%. Neither check has a surface of this sort, so it's unchecked.", "slab": "Hf₂₈Cl₈H₆O₅₅, over 119 Å². The slab was cut from a glass that the learned potential PET-MAD-S 1.6 quenched from the melt, and that r²SCAN+rVV10 relaxed to zero stress. Its lower part is held, and carries three split water molecules. That potential placed the water, and annealed the slab, and r²SCAN+rVV10 then chose among several forms. Of the surface before its modification: This is one patch of 1.2 nm² of one glass, whose sites differ from each other and from other patches'. The modified layer is the lowest, in r²SCAN+rVV10 in our DFT code, of those that learned potentials proposed after 10,461 trial structures. A plasma leaves a layer that is less ordered, and often thicker. Its lattice is r²SCAN+rVV10's, from our DFT code. Its free atoms were relaxed in r²SCAN in VASP, to a largest force of 0.04 eV/Å.", "threshold_in_r²SCAN": {"eV": 15.9, "between_eV": [15.56, 16.19], "found": "as the middle of those two kicks, to within 2.0%", "the_Hf_leaves_just_above_it_as": "HfCl₄"}, "the_kicked_atoms": {"about": "In r²SCAN, before the kick. Bonds are judged by distance, up to 1.25 times the covalent radii's sum, but none is counted between a compound's cations, and only one for an H on a non-metal. Bader's charges scatter by about 0.1 e between like atoms.", "kicked_mass_Da": 178.5, "depth_of_the_Hf_under_the_highest_atom_Å": 3.66, "bonds_to_the_rest_Å": {"Hf–O": [1.95, 1.97, 2.04], "Hf–Cl": [2.55, 2.59, 2.79, 2.89]}, "in_the_way": "Going straight, a kicked Hf would pass 2.31 Å from Cl 92. They're 2.79 Å apart at rest, and their covalent radii sum to 2.77. That atom is carried off too.", "Bader_charges_e": {"the_kicked_Hf": 2.51, "mean_of_the_atoms_that_hold_it": {"Cl": -0.67, "O": -1.27}}, "the_slab's_gap_on_these_k_points_eV": 4.23}, "frozen_removal_energy": {"about": "The energy to take the kicked atoms far away with every atom frozen, theirs and the slab's, as single points on the r²SCAN structure. The slab and the free atoms are each neutral, and each the lowest that a few starting spins led to. The other methods start from r²SCAN's electronic states, and only rVV10 has long-range dispersion. Nothing relaxes, so it's more than a desorption energy.", "eV": {"r²SCAN": 22.73, "r²SCAN+rVV10": 23.05, "PBEsol": 22.65, "RPBE": 20.39, "HSE06": 22.98}, "the_methods": "agree that it costs energy", "spread_eV": 2.65, "spread_%_of_r²SCAN's": 11.7, "moments_in_r²SCAN_μB": {"free Hf": 2, "the slab that is left": 4.0}}, "trials_in_r²SCAN": [{"kick_eV": 13.04, "outcome": "the Hf turned back", "after_fs": 357, "steps_calculated": 124, "highest_rise_Å": 3.5, "drift_of_the_total_energy_%_of_the_kick": 4.0}, {"kick_eV": 14.38, "outcome": "the Hf turned back", "after_fs": 327, "steps_calculated": 115, "highest_rise_Å": 3.6, "drift_of_the_total_energy_%_of_the_kick": 3.4}, {"kick_eV": 15.56, "outcome": "the Hf turned back", "after_fs": 355, "steps_calculated": 127, "highest_rise_Å": 4.05, "drift_of_the_total_energy_%_of_the_kick": 4.3}, {"kick_eV": 16.19, "outcome": "HfCl₄ leaves", "after_fs": 534, "steps_calculated": 187, "highest_rise_Å": 6.07, "binding_that_remains_eV": 0.02, "spare_eV": 0.33, "drift_of_the_total_energy_%_of_the_kick": 5.1}, {"kick_eV": 16.84, "outcome": "HfCl₄ leaves", "after_fs": 388, "steps_calculated": 140, "highest_rise_Å": 6.52, "binding_that_remains_eV": 0.0, "spare_eV": 2.58, "drift_of_the_total_energy_%_of_the_kick": 3.9}, {"kick_eV": 21.74, "outcome": "HfCl₄ leaves", "after_fs": 286, "steps_calculated": 115, "highest_rise_Å": 6.71, "kinetic_energy_along_the_normal_eV": 6.76, "binding_that_remains_eV": 0.06, "spare_eV": 6.38, "gained_by_changes_of_spin_state_eV": 0.01, "drift_of_the_total_energy_%_of_the_kick": 2.3}, {"kick_eV": 32.13, "outcome": "HfCl₄ leaves", "after_fs": 252, "steps_calculated": 133, "highest_rise_Å": 7.46, "kinetic_energy_along_the_normal_eV": 11.38, "binding_that_remains_eV": 0.1, "spare_eV": 11.06, "gained_by_changes_of_spin_state_eV": 0.02, "drift_of_the_total_energy_%_of_the_kick": 1.1}], "the_slowest_flight_that_left": {"about": "In r²SCAN, after the kick of 16.19 eV. The rise, the kinetic energy and the pull are along the normal, for the centre of mass of the kicked atoms with any ligands that hung on them, less any that have broken away. Their moment is that within the PAW spheres, which hold only part of it.", "columns": ["fs", "rise_Å", "kinetic_energy_eV", "the_cell's_potential_energy_eV", "pull_back_eV_per_Å", "moment_μB"], "rows": [[14.09, 0.57, 13.57, 2.4, 7.58, 0.0], [26.56, 1.01, 9.89, 5.22, 8.28, 0.0], [44.14, 1.53, 6.22, 7.55, 5.97, 0.0], [65.14, 2.01, 3.73, 9.29, 4.53, 0.0], [95.13, 2.51, 1.86, 9.61, 2.58, 0.0], [138.7, 3.02, 0.8, 8.68, 1.35, 0.0], [191.6, 3.51, 0.97, 9.52, -0.72, 0.0], [236.6, 4.0, 1.07, 12.17, 0.47, 0.0], [290.6, 4.52, 0.63, 11.28, 1.15, 0.0], [362.6, 5.01, 0.32, 10.8, 0.31, 0.0], [443.6, 5.51, 0.47, 9.54, 0.51, 0.0], [518.59, 6.0, 0.19, 11.81, 0.37, 0.0]], "hardest_pull_eV_per_Å": 8.54, "at_a_rise_of_Å": 0.84, "as_HfCl₄_comes_clear": {"angle_from_the_normal_deg": 16, "kinetic_energy_of_its_sideways_motion_eV": 0.05, "kinetic_energy_of_its_rotation_and_vibration_eV": 1.64, "kinetic_energy_of_the_slab_eV": 3.16, "largest_move_of_an_atom_of_the_slab_Å": 1.87}}, "least_energy_of_a_particle_that_could_give_the_kick": {"about": "By the kinematics of one elastic head-on collision, from the r²SCAN threshold. They hold only for one direct hit from behind the atom, as by an electron that has crossed a thin foil, and aren't thresholds for a plasma's ions.", "an_ion_eV": {"He": 185.0, "Ne": 43.5, "Ar": 26.6, "Kr": 18.3, "Xe": 16.3}, "an_electron_keV": 746.0}, "tests_of_the_method": {"The frozen removal energy in r²SCAN on a shifted 2×2 mesh": {"eV": 22.75, "difference_eV": 0.02, "difference_%": 0.1}}, "structure": {"about": "In Å, with atoms counted from 0.", "cell": [[11.045, 0.0, 0.0], [-0.301, 10.819, 0.0], [0.0, 0.0, 27.6]], "symbols": ["O", "O", "O", "Hf", "Hf", "O", "O", "O", "Hf", "O", "Hf", "Hf", "O", "O", "O", "O", "O", "Hf", "O", "Hf", "Hf", "O", "O", "O", "O", "O", "O", "Hf", "O", "O", "Hf", "O", "Hf", "Hf", "O", "Hf", "O", "O", "O", "Hf", "O", "H", "H", "O", "H", "H", "O", "H", "H", "O", "Hf", "O", "O", "O", "O", "O", "Hf", "Hf", "O", "O", "Hf", "O", "O", "Hf", "O", "O", "O", "O", "Hf", "O", "Hf", "O", "Hf", "O", "O", "O", "O", "Hf", "Hf", "Hf", "Hf", "O", "O", "O", "Hf", "O", "O", "Hf", "O", "Cl", "Cl", "Cl", "Cl", "Cl", "Cl", "Cl", "Cl"], "positions": [[4.261, 1.958, 4.916], [9.528, 8.735, 4.066], [10.165, 4.413, 4.75], [1.026, 4.792, 4.981], [-0.088, 9.996, 4.558], [4.146, 7.474, 2.655], [6.901, 8.256, 4.61], [1.971, 3.436, 3.627], [3.057, 7.979, 4.209], [5.046, 4.194, 6.951], [2.333, 1.742, 4.914], [5.618, 2.347, 6.356], [9.872, 0.572, 5.287], [7.57, 2.533, 5.751], [1.544, 9.102, 3.87], [0.983, 5.385, 6.872], [2.018, 6.307, 4.3], [8.725, 8.243, 5.782], [9.403, 6.454, 6.39], [8.717, 4.309, 6.109], [5.617, 9.168, 6.042], [10.53, 9.066, 6.431], [4.279, 2.08, 8.061], [5.564, 0.263, 6.567], [1.72, 0.124, 5.932], [3.958, 7.954, 6.117], [6.887, 7.56, 6.973], [8.797, 1.012, 6.78], [7.66, 9.826, 6.836], [9.74, 2.813, 7.216], [-0.152, 6.857, 7.828], [7.726, 4.499, 7.956], [0.732, 10.249, 7.7], [0.517, 3.438, 7.92], [1.548, 3.061, 6.13], [6.206, 5.764, 7.69], [1.466, 8.172, 7.661], [6.846, 1.814, 8.203], [5.192, 9.052, 8.168], [3.387, 7.977, 8.179], [6.962, 5.309, 5.578], [6.879, 6.044, 4.958], [6.892, 8.544, 3.691], [1.034, 0.885, 3.479], [0.503, 1.544, 3.021], [2.618, 3.776, 3.006], [4.565, 9.685, 4.312], [4.377, 10.627, 4.22], [3.936, 6.808, 2.0], [4.163, 6.149, 8.362], [4.048, 3.942, 8.829], [9.347, 8.078, 8.73], [9.978, 0.183, 8.252], [10.31, 5.095, 8.643], [5.802, 4.347, 9.612], [2.819, 10.208, 8.564], [5.228, 0.347, 8.638], [7.327, 8.687, 8.722], [0.989, 1.473, 8.316], [3.817, 2.881, 10.759], [7.441, 3.189, 9.582], [-0.012, 3.156, 10.024], [0.395, 6.936, 9.995], [4.667, 5.384, 13.249], [6.722, 6.856, 9.392], [0.454, 9.841, 9.738], [4.47, 0.245, 10.552], [6.7, 10.439, 9.504], [10.77, 1.071, 9.993], [8.319, 4.702, 10.763], [10.327, 5.129, 10.623], [8.841, 1.774, 10.223], [2.335, 10.194, 10.608], [2.095, 4.076, 9.239], [6.483, 1.847, 10.922], [7.862, 8.626, 10.828], [2.921, 8.166, 10.272], [9.992, 8.552, 10.629], [7.474, 6.543, 11.2], [7.896, 0.238, 11.122], [4.808, 1.696, 11.953], [1.67, 1.164, 10.899], [9.527, 10.473, 11.223], [0.979, 5.053, 11.714], [1.806, 3.202, 11.177], [9.459, 6.795, 11.581], [3.597, 5.52, 11.531], [2.092, 6.734, 11.442], [6.161, 6.4, 12.602], [3.127, 10.719, 13.124], [2.938, 7.161, 13.761], [6.741, -0.015, 13.241], [3.038, 3.176, 13.522], [4.888, 5.461, 15.616], [-0.196, 2.51, 12.74], [0.711, 8.758, 12.473], [6.209, 3.405, 13.306]], "held_atoms": [0, 1, 2, 3, 4, 5, 6, 7, 8, 9, 10, 11, 12, 13, 14, 15, 16, 17, 18, 19, 20, 21, 22, 23, 24, 25, 26, 27, 28, 29, 30, 31, 32, 33, 34, 35, 36, 37, 38, 39, 40, 41, 42, 43, 44, 45, 46, 47, 48], "kicked_atoms": [80], "direction_of_the_kick": [0, 0, 1], "moves_of_over_0.2_Å_by_the_end_of_the_trial_at_16.19_eV": {"O 54": [-0.32, -0.08, 0.33], "O 55": [-0.11, 0.22, -0.14], "O 59": [-0.15, 0.63, 1.39], "Hf 60": [-0.24, 0.07, 0.19], "O 62": [-0.11, 0.16, 0.12], "Hf 63": [-0.11, -0.02, -0.57], "O 69": [0.16, -0.13, -0.13], "Hf 72": [0.0, 0.15, -0.25], "O 74": [0.24, 0.2, 0.34], "O 76": [-0.17, 0.22, -0.22], "Hf 78": [0.15, -0.18, -0.09], "Hf 79": [-0.16, 0.21, 0.07], "Hf 80": [-0.8, 0.95, 6.07], "Hf 84": [0.1, -0.02, 0.25], "O 86": [-0.05, 1.0, 0.1], "Hf 87": [-0.37, 0.33, 0.24], "O 88": [0.24, -0.74, -0.26], "Cl 89": [-1.69, 3.47, 4.08], "Cl 90": [-1.31, -0.65, 0.25], "Cl 91": [-3.44, 0.4, 5.23], "Cl 92": [2.67, -1.22, 5.99], "Cl 93": [-0.04, 1.43, -1.2], "Cl 94": [1.08, 0.32, 0.82], "Cl 95": [0.39, 0.52, 0.0], "Cl 96": [-0.72, -1.39, 3.18]}}, "run_times": ["r²SCAN relaxation in VASP (97 atoms): 701 s on 16 vCPUs (AMD EPYC).", "single point in VASP (r²SCAN), 8 runs (92 to 97 atoms): 381 to 1,821 s each on 16 vCPUs (AMD EPYC, Intel Xeon).", "single points of a free atom or molecule in VASP, in several spin states (r²SCAN), 5 runs (1 to 5 atoms): 97 to 712 s each on 16 vCPUs (AMD EPYC, Intel Xeon).", "a leg of a r²SCAN trajectory in VASP, 28 runs (97 atoms): 336 to 5,982 s each on 16 vCPUs (AMD EPYC, Intel Xeon).", "single points in VASP (r²SCAN, r²SCAN+rVV10, PBEsol, RPBE), 2 runs (96 to 97 atoms): 461 to 1,035 s each on 16 vCPUs (AMD EPYC).", "single points of a free atom or molecule in VASP, in several spin states (r²SCAN, r²SCAN+rVV10, PBEsol, RPBE) (1 atoms): 642 s on 16 vCPUs (AMD EPYC).", "r²SCAN single point in VASP, with Bader's charges by critic2 (97 atoms): 136 s on 16 vCPUs (AMD EPYC).", "single points in VASP (r²SCAN, HSE06), 2 runs (96 to 97 atoms): 1,170 to 2,537 s each on 16 vCPUs (AMD EPYC).", "single points of a free atom or molecule in VASP, in several spin states (r²SCAN, HSE06) (1 atoms): 798 s on 16 vCPUs (Intel Xeon)."]}